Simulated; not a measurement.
{"material": "bilayer CuC₂S₂O₆F₆", "family": "bilayers of layered halides, oxides and other crystals", "design": {"layer": "CuC2S2O6F6"}, "joint": "bilayer CuC₂S₂O₆F₆", "method": "Two layers in vacuum, at 0 K, with their atoms and lattice relaxed in r²SCAN+rVV10 (PAW, 500 eV, and 700 eV for the lattice). They are also pressed up to 1.2 Å closer and relaxed again, and the lower minimum is kept. Stiffnesses are those between the layers' centres of mass, with each plane of atoms free to move as a whole, and that for shear is the mean of two directions. The parted layers keep the joint's lattice. Where a crystal has two unlike gaps that alternate, only one is calculated. Band gaps are found on a k-mesh, where any spin–orbit shift is r²SCAN's, and any shift to HSE06 is interpolated from a mesh that may be coarser. Energies and forces have no spin–orbit coupling or dipole correction. No other stacking, magnetic order or charge-density wave is sought.", "check_against_measurements": {"summary": "The gap was compared with those of 43 bulk crystals (Crystallography Open Database), 36 of them with halogens outermost. On the 40 that gave a value it was 0.02 Å too wide on average, and 0.11 Å off in a change between two of them, against 1.0 Å for predicting none. Only three had gaps under 2 Å, which came out about 0.16 Å too narrow, and without them the error is 0.09 Å against 0.46. All but one had at most 8 atoms in a layer's cell, as only half of the list does. The comparison leaves out hydroxides, which are unchecked, and five layers with pnictogens outermost that had been compared earlier, one of which was 1.1 Å wider than its bulk crystal. The stiffnesses were compared with 13 crystals' each, nearly all from a bulk crystal's elastic constants or vibrations, which needn't be a bilayer's. A change in the shear stiffness was off by a factor of 2.3, against 2.7 for predicting none, and one in the normal stiffness by a factor of 2.6, which is no better than predicting none. Without that same pnictogen the factors are 1.5 and 1.9. The work of separation is unchecked.", "properties": {"gap between the layers": {"bar": "met", "least_change_taken_as_resolved": "0.35 Å"}}, "failed": {"normal stiffness": "an error in a change of 0.96 in the logarithm, against a bar of 0.25 and 0.88 for predicting no change"}}, "start": "The layers began as they lie in a measured crystal, of space group 2 (the Crystallography Open Database's entry 2100507; Dinnebier et al., Acta Crystallographica B, 2006). Their gap began at 2.65 Å. Once relaxed, they were pressed 1.2 Å closer and relaxed again, which led to the same energy, within 0.002 J/m².", "spins": "The spins began parallel. In one layer as it began, they lower the cell's energy by 0.49 eV. The cell's moment is 2.00 μB.", "k_mesh": [13, 13], "values": {"normal_stiffness_GPa_per_nm": 50.2, "breathing_mode_per_cm": 30.8, "breathing_mode_share_of_rigid_motion": 0.99, "shear_stiffness_GPa_per_nm": 12.3, "shear_modes_per_cm": [12.5, 17.6], "gap_between_outermost_nuclei_angstrom": 2.38, "nearest_atoms": "F–F", "nearest_distance_angstrom": 2.91, "work_of_separation_J_per_m2": 0.17, "rigid_pull_angstrom_and_J_per_m2": [[-0.3595, 0.0637], [-0.1795, 0.0122], [0.0005, 0.0], [0.1805, 0.0075], [0.3605, 0.0236], [0.5405, 0.0422], [0.7205, 0.06], [0.9005, 0.0758], [1.0805, 0.089]], "one_layer_as_it_lies_in_the_joint": {"method": "HSE06 without spin–orbit coupling", "band_gap_eV": 3.86}, "bilayer": {"method": "HSE06 without spin–orbit coupling", "band_gap_eV": 3.86}}, "structure_before_relaxing": {"lattice_angstrom": [[4.822, 0.0, 0.0], [-2.4724, 4.4022, 0.0], [0.0, 0.0, 32.4]], "symbols": ["Cu", "O", "S", "O", "S", "O", "O", "O", "O", "C", "F", "F", "F", "F", "C", "F", "F", "Cu", "O", "S", "O", "S", "O", "O", "O", "O", "C", "F", "F", "F", "F", "C", "F", "F"], "positions_angstrom": [[0.0, 0.0, 10.985], [1.045, 1.123, 12.153], [2.416, 1.275, 12.63], [2.969, 2.53, 12.129], [-0.067, 3.127, 9.34], [-0.875, 4.242, 9.824], [-0.62, 1.872, 9.84], [1.305, 3.279, 9.816], [3.225, 0.16, 12.146], [2.42, 1.273, 14.419], [1.754, 2.337, 14.873], [3.677, 1.311, 14.868], [1.826, 0.158, 14.851], [0.523, 4.244, 7.118], [-0.071, 3.129, 7.55], [0.596, 2.065, 7.096], [-1.327, 3.092, 7.101], [2.518, 0.888, 21.415], [3.563, 2.012, 22.584], [0.113, 2.163, 23.06], [0.666, 3.418, 22.56], [2.452, 4.015, 19.77], [4.115, 0.728, 20.254], [1.899, 2.76, 20.271], [-0.999, 4.167, 20.247], [0.921, 1.048, 22.576], [0.117, 2.161, 24.85], [-0.55, 3.225, 25.304], [1.373, 2.199, 25.299], [-0.477, 1.046, 25.282], [0.692, 0.73, 17.549], [2.448, 4.018, 17.981], [3.114, 2.954, 17.527], [1.191, 3.98, 17.532]], "layer": [0, 0, 0, 0, 0, 0, 0, 0, 0, 0, 0, 0, 0, 0, 0, 0, 0, 1, 1, 1, 1, 1, 1, 1, 1, 1, 1, 1, 1, 1, 1, 1, 1, 1]}, "structure": {"lattice_angstrom": [[4.7269, -0.0072, 0.0], [-2.4303, 4.3004, 0.0], [0.0, 0.0, 32.4]], "symbols": ["Cu", "O", "S", "O", "S", "O", "O", "O", "O", "C", "F", "F", "F", "F", "C", "F", "F", "Cu", "O", "S", "O", "S", "O", "O", "O", "O", "C", "F", "F", "F", "F", "C", "F", "F"], "positions_angstrom": [[0.004, 0.046, 11.077], [0.984, 1.239, 12.293], [2.396, 1.333, 12.678], [3.003, 2.612, 12.416], [-0.091, 3.054, 9.476], [-0.873, 4.228, 9.882], [-0.699, 1.775, 9.734], [1.321, 3.145, 9.861], [3.179, 0.158, 12.275], [2.342, 1.189, 14.519], [1.636, 2.203, 15.01], [3.583, 1.24, 14.992], [1.778, 0.04, 14.873], [0.561, 4.339, 7.286], [-0.037, 3.206, 7.634], [0.635, 2.176, 7.131], [-1.28, 3.197, 7.162], [2.464, 0.817, 21.322], [3.443, 2.011, 22.538], [0.128, 2.11, 22.924], [0.736, 3.389, 22.665], [2.368, 3.824, 19.722], [4.015, 0.697, 20.124], [1.761, 2.545, 19.984], [-0.947, 3.924, 20.106], [0.91, 0.936, 22.517], [0.074, 1.957, 24.765], [-0.598, 2.987, 25.268], [1.317, 1.966, 25.238], [-0.523, 0.824, 25.113], [0.689, 0.823, 17.526], [2.422, 3.967, 17.881], [3.128, 2.954, 17.39], [1.181, 3.916, 17.407]], "layer": [0, 0, 0, 0, 0, 0, 0, 0, 0, 0, 0, 0, 0, 0, 0, 0, 0, 1, 1, 1, 1, 1, 1, 1, 1, 1, 1, 1, 1, 1, 1, 1, 1, 1]}, "run_times": ["r²SCAN+rVV10 single points, 2 runs (17 atoms): 15 to 37 s each on 16 vCPUs (AMD EPYC).", "r²SCAN+rVV10 relaxation of the lattice in the DFT code, 4 runs (34 atoms): 374 to 4,276 s each on 16 vCPUs (AMD EPYC, Intel Xeon).", "r²SCAN+rVV10 relaxation, 3 runs (17 to 34 atoms): 154 to 1,165 s each on 16 vCPUs (AMD EPYC, Intel Xeon).", "r²SCAN+rVV10 single points, 114 runs (34 atoms): 75 to 742 s each on 16 vCPUs (AMD EPYC, Intel Xeon).", "r²SCAN+rVV10 band edges, 4 runs (17 to 34 atoms): 46 to 132 s each on 16 vCPUs (AMD EPYC, Intel Xeon).", "HSE06 band edges, 2 runs (17 to 34 atoms): 593 to 3,511 s each on 16 vCPUs (AMD EPYC, Intel Xeon)."]}